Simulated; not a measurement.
{"series": "2 N in place of 2 O beside it, at the vacancy that O233 leaves in a stack of orthorhombic HfO₂(100) on amorphous SiO₂, and in stacks of the same bonding, by the share of Zr among Hf and Zr", "what_changes": "the share of Zr among Hf and Zr", "about": "These values are gathered from the members' own records, and the series may have further members that aren't given here. A pair of members is compared in the methods that have both. The methods disagree on it if two put it in opposite orders, each by more than any stated margin, and it's otherwise too close to tell if one is within that margin. Signs are counted likewise. A percentage is null where the mean size is within the margin. Agreement between methods doesn't show that they're right.", "quantities": [{"quantity": "the energy that passivation takes up, in eV, with atoms exchanged with their elements and the Fermi level at mid-gap in the material that each member names", "methods_and_checks": [{"for": ["0%: a vacancy of O, with orthorhombic HfO₂"], "about": "Plane-wave PAW DFT, with waves that fade out about a cutoff of 510 eV and end at 561, the one k-point (¼, ¼, ¼) and 0.01 eV of Gaussian smearing. The meta-GGA r²SCAN and the screened hybrid HSE06 each relaxed all the atoms, at a fixed lattice. The learned potential PET-MAD proposed the forms. Each defect is in its lowest held charge, and a group such as OH is whole unless a note says otherwise. A layer's band edges are calculated apart, in the same functional on a k-mesh, and lined up by the potential at its inner atoms. They are the bulk material's, and lack a thin layer's confinement, though a monolayer's are those of the lone sheet. A crystal's have r²SCAN's shift from spin–orbit coupling, which nothing else has, and a glass's lie in the tails of its bands. Against 10 measured activation energies of H₂'s reaction with dangling bonds and of the H's loss, with zero-point terms, HSE06 was 0.35 eV off on average (16% of their size). That missed our marks, but beat predicting no change between like cases. The others' mean misses were: HISS 0.36 eV (17%), r²SCAN 0.39 eV (18%). At the Si and Ge of a channel, its barriers counted from H₂ in the gas were on average 0.33 eV too low (21%), and its energies to free an H atom 0.48 eV too high (18%). Some of the measured barriers count from H₂ dissolved in the oxide, which could move that first error by 0.1 eV (6%) either way. Those are all in Si, SiGe, SiC or SiO₂, and no other material's, passivant's or step's energy was checked. r²SCAN's anharmonic X–H stretches were on average 2.6% from 12 measured ones, some of them on free surfaces. That failed our check, as it did no better between like cases than predicting no change. Against 10 measured levels of dangling bonds at Si and SiC under SiO₂, HSE06 was 0.58 eV off on average (28% of the gap). That failed our check, as it did no better between like cases than predicting no change. On Si its +1/0 levels were on average 0.31 eV too low (28%), and its 0/−1 levels 0.13 eV too high (12%). On SiC those of a C adatom over a second-layer C, which may not be the measured centre, were 2.01 eV too high (62%). Against 46 measured levels of main-group defects in bulk crystals, placed in the middle of such stacks' channels, HSE06 gave a value for 43, and was 0.13 eV off on average (7% of the gap). That missed our marks, but beat predicting no change between like cases. Against 24 measured levels of transition metals placed likewise, HSE06 was 0.18 eV off on average (13% of the gap). That passed our check. Against 9 measured levels in insulators, which are less surely assigned, HSE06 gave a value for 7, and was 0.54 eV off on average (8% of the insulator's calculated gap), mostly too low. That missed our marks, but beat predicting no change between like cases. Against 36 measured valence offsets at insulators, HSE06 was 0.73 eV off on average (36% of their size), mostly too low. That missed our marks, but beat predicting no change between like cases. HSE06's isotropic hyperfine couplings were a median of 22% from 9 measured ones. That missed our marks, but beat predicting no change between like cases. For orthorhombic HfO₂(100) on amorphous SiO₂, the HSE06 barrier for holes from orthorhombic HfO₂ into amorphous SiO₂, as a mean over its interfaces, is 0.52 eV (52%) under the median of 2 laboratories' measurements."}, {"for": ["50%: a vacancy of O, with orthorhombic Hf₀.₅Zr₀.₅O₂"], "about": "Plane-wave PAW DFT, with waves that fade out about a cutoff of 510 eV and end at 561, the one k-point (¼, ¼, ¼) and 0.01 eV of Gaussian smearing. The meta-GGA r²SCAN and the screened hybrid HSE06 each relaxed all the atoms, at a fixed lattice. The learned potential PET-MAD proposed the forms. Each defect is in its lowest held charge, and a group such as OH is whole unless a note says otherwise. A layer's band edges are calculated apart, in the same functional on a k-mesh, and lined up by the potential at its inner atoms. They are the bulk material's, and lack a thin layer's confinement, though a monolayer's are those of the lone sheet. A crystal's have r²SCAN's shift from spin–orbit coupling, which nothing else has, and a glass's lie in the tails of its bands. Against 10 measured activation energies of H₂'s reaction with dangling bonds and of the H's loss, with zero-point terms, HSE06 was 0.35 eV off on average (16% of their size). That missed our marks, but beat predicting no change between like cases. The others' mean misses were: HISS 0.36 eV (17%), r²SCAN 0.39 eV (18%). At the Si and Ge of a channel, its barriers counted from H₂ in the gas were on average 0.33 eV too low (21%), and its energies to free an H atom 0.48 eV too high (18%). Some of the measured barriers count from H₂ dissolved in the oxide, which could move that first error by 0.1 eV (6%) either way. Those are all in Si, SiGe, SiC or SiO₂, and no other material's, passivant's or step's energy was checked. r²SCAN's anharmonic X–H stretches were on average 2.6% from 12 measured ones, some of them on free surfaces. That failed our check, as it did no better between like cases than predicting no change. Against 10 measured levels of dangling bonds at Si and SiC under SiO₂, HSE06 was 0.58 eV off on average (28% of the gap). That failed our check, as it did no better between like cases than predicting no change. On Si its +1/0 levels were on average 0.31 eV too low (28%), and its 0/−1 levels 0.13 eV too high (12%). On SiC those of a C adatom over a second-layer C, which may not be the measured centre, were 2.01 eV too high (62%). Against 46 measured levels of main-group defects in bulk crystals, placed in the middle of such stacks' channels, HSE06 gave a value for 43, and was 0.13 eV off on average (7% of the gap). That missed our marks, but beat predicting no change between like cases. Against 24 measured levels of transition metals placed likewise, HSE06 was 0.18 eV off on average (13% of the gap). That passed our check. Against 9 measured levels in insulators, which are less surely assigned, HSE06 gave a value for 7, and was 0.54 eV off on average (8% of the insulator's calculated gap), mostly too low. That missed our marks, but beat predicting no change between like cases. Against 36 measured valence offsets at insulators, HSE06 was 0.73 eV off on average (36% of their size), mostly too low. That missed our marks, but beat predicting no change between like cases. HSE06's isotropic hyperfine couplings were a median of 22% from 9 measured ones. That missed our marks, but beat predicting no change between like cases."}], "members": [{"member": "0%: a vacancy of O, with orthorhombic HfO₂", "note": "At mid-gap HSE06 has the charge +2 when bare, and 0 with the passivant. Bare: In HSE06 these atoms have left their sites in the clean stack, by up to 1.6 Å: in charge +1, Si169. The energies and levels of such a charge include that rearrangement. With the passivant: In HSE06 the search found a lower electronic state for charge +4, whose energy is given without a relaxation of its own. With the passivant: In r²SCAN the search found a lower electronic state for charge +4, whose energy is given without a relaxation of its own. With the passivant: In HSE06's charge +1, 0 and −1 a neighbouring N has moved into the vacant site and left its own, which makes another defect. So a level between such a charge and another joins two different defects. With the passivant: In HSE06 these atoms have left their sites in the clean stack, by up to 2.5 Å: in charge +4, +3, +2, +1, 0 and −1, N263. The energies and levels of such a charge include that rearrangement. ", "HSE06": 5.42, "HISS": 5.89, "r²SCAN": 5.0}, {"member": "50%: a vacancy of O, with orthorhombic Hf₀.₅Zr₀.₅O₂", "note": "At mid-gap HSE06 has the charge +2 when bare, and 0 with the passivant. With the passivant: In HSE06's charge +6 and +5 every held start rebonded, so that the defect left the site at which it was made, or spread into the glass. A level to a charge that stayed includes that rearrangement, which needn't be undone when the carrier returns. With the passivant: In r²SCAN charge +4 lies 0.50 eV lower, by its relaxation alone, once the defect has moved to a site nearby, which isn't counted here. With the passivant: In HSE06's charge +1 and 0 a neighbouring N has moved into the vacant site and left its own, which makes another defect. So a level between such a charge and another joins two different defects. With the passivant: In HSE06 these atoms have left their sites in the clean stack, by up to 2.5 Å: in charge +4, +3, +2, +1 and 0, N263. The energies and levels of such a charge include that rearrangement. With the passivant: In charge +4 the atoms ended in different forms in HSE06 and r²SCAN, so part of their difference is one of structure. ", "HSE06": 5.98, "HISS": 6.45, "r²SCAN": 5.51}], "agreement": {"margin": 0.05, "all methods": {"on_each_member's_sign": {"agree": 2, "disagree": 0}, "on_each_pair's_order": {"agree": 1, "disagree": 0}}, "HISS against HSE06": {"on_each_member's_sign": {"agree": 2, "disagree": 0}, "on_each_pair's_order": {"agree": 1, "disagree": 0}, "mean_difference": 0.47, "mean_absolute_difference_as_percent_of_the_mean_size": 8.2, "mean_absolute_difference_in_changes_between_members_as_percent_of_their_mean_size": 0.0}, "r²SCAN against HSE06": {"on_each_member's_sign": {"agree": 2, "disagree": 0}, "on_each_pair's_order": {"agree": 1, "disagree": 0}, "mean_difference": -0.445, "mean_absolute_difference_as_percent_of_the_mean_size": 7.8, "mean_absolute_difference_in_changes_between_members_as_percent_of_their_mean_size": 8.9}}}, {"quantity": "the level +4/+3 with the passivant, in eV over the valence edge of the material that each member names", "methods_and_checks": [{"for": ["0%: a vacancy of O, with orthorhombic HfO₂"], "about": "Plane-wave PAW DFT, with waves that fade out about a cutoff of 510 eV and end at 561, the one k-point (¼, ¼, ¼) and 0.01 eV of Gaussian smearing. The meta-GGA r²SCAN and the screened hybrid HSE06 each relaxed all the atoms, at a fixed lattice. The learned potential PET-MAD proposed the forms. Each defect is in its lowest held charge, and a group such as OH is whole unless a note says otherwise. A layer's band edges are calculated apart, in the same functional on a k-mesh, and lined up by the potential at its inner atoms. They are the bulk material's, and lack a thin layer's confinement, though a monolayer's are those of the lone sheet. A crystal's have r²SCAN's shift from spin–orbit coupling, which nothing else has, and a glass's lie in the tails of its bands. Against 10 measured activation energies of H₂'s reaction with dangling bonds and of the H's loss, with zero-point terms, HSE06 was 0.35 eV off on average (16% of their size). That missed our marks, but beat predicting no change between like cases. The others' mean misses were: HISS 0.36 eV (17%), r²SCAN 0.39 eV (18%). At the Si and Ge of a channel, its barriers counted from H₂ in the gas were on average 0.33 eV too low (21%), and its energies to free an H atom 0.48 eV too high (18%). Some of the measured barriers count from H₂ dissolved in the oxide, which could move that first error by 0.1 eV (6%) either way. Those are all in Si, SiGe, SiC or SiO₂, and no other material's, passivant's or step's energy was checked. r²SCAN's anharmonic X–H stretches were on average 2.6% from 12 measured ones, some of them on free surfaces. That failed our check, as it did no better between like cases than predicting no change. Against 10 measured levels of dangling bonds at Si and SiC under SiO₂, HSE06 was 0.58 eV off on average (28% of the gap). That failed our check, as it did no better between like cases than predicting no change. On Si its +1/0 levels were on average 0.31 eV too low (28%), and its 0/−1 levels 0.13 eV too high (12%). On SiC those of a C adatom over a second-layer C, which may not be the measured centre, were 2.01 eV too high (62%). Against 46 measured levels of main-group defects in bulk crystals, placed in the middle of such stacks' channels, HSE06 gave a value for 43, and was 0.13 eV off on average (7% of the gap). That missed our marks, but beat predicting no change between like cases. Against 24 measured levels of transition metals placed likewise, HSE06 was 0.18 eV off on average (13% of the gap). That passed our check. Against 9 measured levels in insulators, which are less surely assigned, HSE06 gave a value for 7, and was 0.54 eV off on average (8% of the insulator's calculated gap), mostly too low. That missed our marks, but beat predicting no change between like cases. Against 36 measured valence offsets at insulators, HSE06 was 0.73 eV off on average (36% of their size), mostly too low. That missed our marks, but beat predicting no change between like cases. HSE06's isotropic hyperfine couplings were a median of 22% from 9 measured ones. That missed our marks, but beat predicting no change between like cases. For orthorhombic HfO₂(100) on amorphous SiO₂, the HSE06 barrier for holes from orthorhombic HfO₂ into amorphous SiO₂, as a mean over its interfaces, is 0.52 eV (52%) under the median of 2 laboratories' measurements."}, {"for": ["50%: a vacancy of O, with orthorhombic Hf₀.₅Zr₀.₅O₂"], "about": "Plane-wave PAW DFT, with waves that fade out about a cutoff of 510 eV and end at 561, the one k-point (¼, ¼, ¼) and 0.01 eV of Gaussian smearing. The meta-GGA r²SCAN and the screened hybrid HSE06 each relaxed all the atoms, at a fixed lattice. The learned potential PET-MAD proposed the forms. Each defect is in its lowest held charge, and a group such as OH is whole unless a note says otherwise. A layer's band edges are calculated apart, in the same functional on a k-mesh, and lined up by the potential at its inner atoms. They are the bulk material's, and lack a thin layer's confinement, though a monolayer's are those of the lone sheet. A crystal's have r²SCAN's shift from spin–orbit coupling, which nothing else has, and a glass's lie in the tails of its bands. Against 10 measured activation energies of H₂'s reaction with dangling bonds and of the H's loss, with zero-point terms, HSE06 was 0.35 eV off on average (16% of their size). That missed our marks, but beat predicting no change between like cases. The others' mean misses were: HISS 0.36 eV (17%), r²SCAN 0.39 eV (18%). At the Si and Ge of a channel, its barriers counted from H₂ in the gas were on average 0.33 eV too low (21%), and its energies to free an H atom 0.48 eV too high (18%). Some of the measured barriers count from H₂ dissolved in the oxide, which could move that first error by 0.1 eV (6%) either way. Those are all in Si, SiGe, SiC or SiO₂, and no other material's, passivant's or step's energy was checked. r²SCAN's anharmonic X–H stretches were on average 2.6% from 12 measured ones, some of them on free surfaces. That failed our check, as it did no better between like cases than predicting no change. Against 10 measured levels of dangling bonds at Si and SiC under SiO₂, HSE06 was 0.58 eV off on average (28% of the gap). That failed our check, as it did no better between like cases than predicting no change. On Si its +1/0 levels were on average 0.31 eV too low (28%), and its 0/−1 levels 0.13 eV too high (12%). On SiC those of a C adatom over a second-layer C, which may not be the measured centre, were 2.01 eV too high (62%). Against 46 measured levels of main-group defects in bulk crystals, placed in the middle of such stacks' channels, HSE06 gave a value for 43, and was 0.13 eV off on average (7% of the gap). That missed our marks, but beat predicting no change between like cases. Against 24 measured levels of transition metals placed likewise, HSE06 was 0.18 eV off on average (13% of the gap). That passed our check. Against 9 measured levels in insulators, which are less surely assigned, HSE06 gave a value for 7, and was 0.54 eV off on average (8% of the insulator's calculated gap), mostly too low. That missed our marks, but beat predicting no change between like cases. Against 36 measured valence offsets at insulators, HSE06 was 0.73 eV off on average (36% of their size), mostly too low. That missed our marks, but beat predicting no change between like cases. HSE06's isotropic hyperfine couplings were a median of 22% from 9 measured ones. That missed our marks, but beat predicting no change between like cases."}], "members": [{"member": "0%: a vacancy of O, with orthorhombic HfO₂", "note": "Bare: In HSE06 these atoms have left their sites in the clean stack, by up to 1.6 Å: in charge +1, Si169. The energies and levels of such a charge include that rearrangement. With the passivant: In HSE06 the search found a lower electronic state for charge +4, whose energy is given without a relaxation of its own. With the passivant: In r²SCAN the search found a lower electronic state for charge +4, whose energy is given without a relaxation of its own. With the passivant: In HSE06's charge +1, 0 and −1 a neighbouring N has moved into the vacant site and left its own, which makes another defect. So a level between such a charge and another joins two different defects. With the passivant: In HSE06 these atoms have left their sites in the clean stack, by up to 2.5 Å: in charge +4, +3, +2, +1, 0 and −1, N263. The energies and levels of such a charge include that rearrangement. ", "HSE06": 0.6, "HISS": 1.0, "TASK": 0.08, "r²SCAN": -0.15}, {"member": "50%: a vacancy of O, with orthorhombic Hf₀.₅Zr₀.₅O₂", "note": "In HSE06 these two charges are never the lowest together. With the passivant: In HSE06's charge +6 and +5 every held start rebonded, so that the defect left the site at which it was made, or spread into the glass. A level to a charge that stayed includes that rearrangement, which needn't be undone when the carrier returns. With the passivant: In r²SCAN charge +4 lies 0.50 eV lower, by its relaxation alone, once the defect has moved to a site nearby, which isn't counted here. With the passivant: In HSE06's charge +1 and 0 a neighbouring N has moved into the vacant site and left its own, which makes another defect. So a level between such a charge and another joins two different defects. With the passivant: In HSE06 these atoms have left their sites in the clean stack, by up to 2.5 Å: in charge +4, +3, +2, +1 and 0, N263. The energies and levels of such a charge include that rearrangement. With the passivant: In charge +4 the atoms ended in different forms in HSE06 and r²SCAN, so part of their difference is one of structure. ", "HSE06": 0.84, "HISS": 1.3, "TASK": 0.56, "r²SCAN": 0.06}], "agreement": {"margin": 0.05, "HISS against HSE06": {"on_each_member's_sign": {"agree": 2, "disagree": 0}, "on_each_pair's_order": {"agree": 1, "disagree": 0}, "mean_difference": 0.43, "mean_absolute_difference_as_percent_of_the_mean_size": 59.7, "mean_absolute_difference_in_changes_between_members_as_percent_of_their_mean_size": 25.0}, "TASK against HSE06": {"on_each_member's_sign": {"agree": 2, "disagree": 0}, "on_each_pair's_order": {"agree": 1, "disagree": 0}, "mean_difference": -0.4, "mean_absolute_difference_as_percent_of_the_mean_size": 55.6, "mean_absolute_difference_in_changes_between_members_as_percent_of_their_mean_size": 100.0}, "r²SCAN against HSE06": {"on_each_member's_sign": {"agree": 1, "disagree": 1}, "on_each_pair's_order": {"agree": 1, "disagree": 0}, "mean_difference": -0.765, "mean_absolute_difference_as_percent_of_the_mean_size": 106.2, "mean_absolute_difference_in_changes_between_members_as_percent_of_their_mean_size": 12.5}}}, {"quantity": "the level +3/+2 with the passivant, in eV over the valence edge of the material that each member names", "methods_and_checks": [{"for": ["0%: a vacancy of O, with orthorhombic HfO₂"], "about": "Plane-wave PAW DFT, with waves that fade out about a cutoff of 510 eV and end at 561, the one k-point (¼, ¼, ¼) and 0.01 eV of Gaussian smearing. The meta-GGA r²SCAN and the screened hybrid HSE06 each relaxed all the atoms, at a fixed lattice. The learned potential PET-MAD proposed the forms. Each defect is in its lowest held charge, and a group such as OH is whole unless a note says otherwise. A layer's band edges are calculated apart, in the same functional on a k-mesh, and lined up by the potential at its inner atoms. They are the bulk material's, and lack a thin layer's confinement, though a monolayer's are those of the lone sheet. A crystal's have r²SCAN's shift from spin–orbit coupling, which nothing else has, and a glass's lie in the tails of its bands. Against 10 measured activation energies of H₂'s reaction with dangling bonds and of the H's loss, with zero-point terms, HSE06 was 0.35 eV off on average (16% of their size). That missed our marks, but beat predicting no change between like cases. The others' mean misses were: HISS 0.36 eV (17%), r²SCAN 0.39 eV (18%). At the Si and Ge of a channel, its barriers counted from H₂ in the gas were on average 0.33 eV too low (21%), and its energies to free an H atom 0.48 eV too high (18%). Some of the measured barriers count from H₂ dissolved in the oxide, which could move that first error by 0.1 eV (6%) either way. Those are all in Si, SiGe, SiC or SiO₂, and no other material's, passivant's or step's energy was checked. r²SCAN's anharmonic X–H stretches were on average 2.6% from 12 measured ones, some of them on free surfaces. That failed our check, as it did no better between like cases than predicting no change. Against 10 measured levels of dangling bonds at Si and SiC under SiO₂, HSE06 was 0.58 eV off on average (28% of the gap). That failed our check, as it did no better between like cases than predicting no change. On Si its +1/0 levels were on average 0.31 eV too low (28%), and its 0/−1 levels 0.13 eV too high (12%). On SiC those of a C adatom over a second-layer C, which may not be the measured centre, were 2.01 eV too high (62%). Against 46 measured levels of main-group defects in bulk crystals, placed in the middle of such stacks' channels, HSE06 gave a value for 43, and was 0.13 eV off on average (7% of the gap). That missed our marks, but beat predicting no change between like cases. Against 24 measured levels of transition metals placed likewise, HSE06 was 0.18 eV off on average (13% of the gap). That passed our check. Against 9 measured levels in insulators, which are less surely assigned, HSE06 gave a value for 7, and was 0.54 eV off on average (8% of the insulator's calculated gap), mostly too low. That missed our marks, but beat predicting no change between like cases. Against 36 measured valence offsets at insulators, HSE06 was 0.73 eV off on average (36% of their size), mostly too low. That missed our marks, but beat predicting no change between like cases. HSE06's isotropic hyperfine couplings were a median of 22% from 9 measured ones. That missed our marks, but beat predicting no change between like cases. For orthorhombic HfO₂(100) on amorphous SiO₂, the HSE06 barrier for holes from orthorhombic HfO₂ into amorphous SiO₂, as a mean over its interfaces, is 0.52 eV (52%) under the median of 2 laboratories' measurements."}, {"for": ["50%: a vacancy of O, with orthorhombic Hf₀.₅Zr₀.₅O₂"], "about": "Plane-wave PAW DFT, with waves that fade out about a cutoff of 510 eV and end at 561, the one k-point (¼, ¼, ¼) and 0.01 eV of Gaussian smearing. The meta-GGA r²SCAN and the screened hybrid HSE06 each relaxed all the atoms, at a fixed lattice. The learned potential PET-MAD proposed the forms. Each defect is in its lowest held charge, and a group such as OH is whole unless a note says otherwise. A layer's band edges are calculated apart, in the same functional on a k-mesh, and lined up by the potential at its inner atoms. They are the bulk material's, and lack a thin layer's confinement, though a monolayer's are those of the lone sheet. A crystal's have r²SCAN's shift from spin–orbit coupling, which nothing else has, and a glass's lie in the tails of its bands. Against 10 measured activation energies of H₂'s reaction with dangling bonds and of the H's loss, with zero-point terms, HSE06 was 0.35 eV off on average (16% of their size). That missed our marks, but beat predicting no change between like cases. The others' mean misses were: HISS 0.36 eV (17%), r²SCAN 0.39 eV (18%). At the Si and Ge of a channel, its barriers counted from H₂ in the gas were on average 0.33 eV too low (21%), and its energies to free an H atom 0.48 eV too high (18%). Some of the measured barriers count from H₂ dissolved in the oxide, which could move that first error by 0.1 eV (6%) either way. Those are all in Si, SiGe, SiC or SiO₂, and no other material's, passivant's or step's energy was checked. r²SCAN's anharmonic X–H stretches were on average 2.6% from 12 measured ones, some of them on free surfaces. That failed our check, as it did no better between like cases than predicting no change. Against 10 measured levels of dangling bonds at Si and SiC under SiO₂, HSE06 was 0.58 eV off on average (28% of the gap). That failed our check, as it did no better between like cases than predicting no change. On Si its +1/0 levels were on average 0.31 eV too low (28%), and its 0/−1 levels 0.13 eV too high (12%). On SiC those of a C adatom over a second-layer C, which may not be the measured centre, were 2.01 eV too high (62%). Against 46 measured levels of main-group defects in bulk crystals, placed in the middle of such stacks' channels, HSE06 gave a value for 43, and was 0.13 eV off on average (7% of the gap). That missed our marks, but beat predicting no change between like cases. Against 24 measured levels of transition metals placed likewise, HSE06 was 0.18 eV off on average (13% of the gap). That passed our check. Against 9 measured levels in insulators, which are less surely assigned, HSE06 gave a value for 7, and was 0.54 eV off on average (8% of the insulator's calculated gap), mostly too low. That missed our marks, but beat predicting no change between like cases. Against 36 measured valence offsets at insulators, HSE06 was 0.73 eV off on average (36% of their size), mostly too low. That missed our marks, but beat predicting no change between like cases. HSE06's isotropic hyperfine couplings were a median of 22% from 9 measured ones. That missed our marks, but beat predicting no change between like cases."}], "members": [{"member": "0%: a vacancy of O, with orthorhombic HfO₂", "note": "In HSE06 these two charges are never the lowest together. Bare: In HSE06 these atoms have left their sites in the clean stack, by up to 1.6 Å: in charge +1, Si169. The energies and levels of such a charge include that rearrangement. With the passivant: In HSE06 the search found a lower electronic state for charge +4, whose energy is given without a relaxation of its own. With the passivant: In r²SCAN the search found a lower electronic state for charge +4, whose energy is given without a relaxation of its own. With the passivant: In HSE06's charge +1, 0 and −1 a neighbouring N has moved into the vacant site and left its own, which makes another defect. So a level between such a charge and another joins two different defects. With the passivant: In HSE06 these atoms have left their sites in the clean stack, by up to 2.5 Å: in charge +4, +3, +2, +1, 0 and −1, N263. The energies and levels of such a charge include that rearrangement. ", "HSE06": 1.9, "HISS": 2.46, "TASK": 1.36, "r²SCAN": 1.12}, {"member": "50%: a vacancy of O, with orthorhombic Hf₀.₅Zr₀.₅O₂", "note": "In HSE06 these two charges are never the lowest together. With the passivant: In HSE06's charge +6 and +5 every held start rebonded, so that the defect left the site at which it was made, or spread into the glass. A level to a charge that stayed includes that rearrangement, which needn't be undone when the carrier returns. With the passivant: In r²SCAN charge +4 lies 0.50 eV lower, by its relaxation alone, once the defect has moved to a site nearby, which isn't counted here. With the passivant: In HSE06's charge +1 and 0 a neighbouring N has moved into the vacant site and left its own, which makes another defect. So a level between such a charge and another joins two different defects. With the passivant: In HSE06 these atoms have left their sites in the clean stack, by up to 2.5 Å: in charge +4, +3, +2, +1 and 0, N263. The energies and levels of such a charge include that rearrangement. With the passivant: In charge +4 the atoms ended in different forms in HSE06 and r²SCAN, so part of their difference is one of structure. ", "HSE06": 1.95, "HISS": 2.5, "TASK": 1.4, "r²SCAN": 1.17}], "agreement": {"margin": 0.05, "HISS against HSE06": {"on_each_member's_sign": {"agree": 2, "disagree": 0}, "on_each_pair's_order": {"agree": 0, "disagree": 0, "too_close_to_tell": 1}, "mean_difference": 0.555, "mean_absolute_difference_as_percent_of_the_mean_size": 28.8, "mean_absolute_difference_in_changes_between_members_as_percent_of_their_mean_size": 20.0}, "TASK against HSE06": {"on_each_member's_sign": {"agree": 2, "disagree": 0}, "on_each_pair's_order": {"agree": 0, "disagree": 0, "too_close_to_tell": 1}, "mean_difference": -0.545, "mean_absolute_difference_as_percent_of_the_mean_size": 28.3, "mean_absolute_difference_in_changes_between_members_as_percent_of_their_mean_size": 20.0}, "r²SCAN against HSE06": {"on_each_member's_sign": {"agree": 2, "disagree": 0}, "on_each_pair's_order": {"agree": 0, "disagree": 0, "too_close_to_tell": 1}, "mean_difference": -0.78, "mean_absolute_difference_as_percent_of_the_mean_size": 40.5, "mean_absolute_difference_in_changes_between_members_as_percent_of_their_mean_size": 0.0}}}, {"quantity": "the level +3/0 with the passivant, in eV over the valence edge of the material that each member names", "methods_and_checks": [{"for": ["0%: a vacancy of O, with orthorhombic HfO₂"], "about": "Plane-wave PAW DFT, with waves that fade out about a cutoff of 510 eV and end at 561, the one k-point (¼, ¼, ¼) and 0.01 eV of Gaussian smearing. The meta-GGA r²SCAN and the screened hybrid HSE06 each relaxed all the atoms, at a fixed lattice. The learned potential PET-MAD proposed the forms. Each defect is in its lowest held charge, and a group such as OH is whole unless a note says otherwise. A layer's band edges are calculated apart, in the same functional on a k-mesh, and lined up by the potential at its inner atoms. They are the bulk material's, and lack a thin layer's confinement, though a monolayer's are those of the lone sheet. A crystal's have r²SCAN's shift from spin–orbit coupling, which nothing else has, and a glass's lie in the tails of its bands. Against 10 measured activation energies of H₂'s reaction with dangling bonds and of the H's loss, with zero-point terms, HSE06 was 0.35 eV off on average (16% of their size). That missed our marks, but beat predicting no change between like cases. The others' mean misses were: HISS 0.36 eV (17%), r²SCAN 0.39 eV (18%). At the Si and Ge of a channel, its barriers counted from H₂ in the gas were on average 0.33 eV too low (21%), and its energies to free an H atom 0.48 eV too high (18%). Some of the measured barriers count from H₂ dissolved in the oxide, which could move that first error by 0.1 eV (6%) either way. Those are all in Si, SiGe, SiC or SiO₂, and no other material's, passivant's or step's energy was checked. r²SCAN's anharmonic X–H stretches were on average 2.6% from 12 measured ones, some of them on free surfaces. That failed our check, as it did no better between like cases than predicting no change. Against 10 measured levels of dangling bonds at Si and SiC under SiO₂, HSE06 was 0.58 eV off on average (28% of the gap). That failed our check, as it did no better between like cases than predicting no change. On Si its +1/0 levels were on average 0.31 eV too low (28%), and its 0/−1 levels 0.13 eV too high (12%). On SiC those of a C adatom over a second-layer C, which may not be the measured centre, were 2.01 eV too high (62%). Against 46 measured levels of main-group defects in bulk crystals, placed in the middle of such stacks' channels, HSE06 gave a value for 43, and was 0.13 eV off on average (7% of the gap). That missed our marks, but beat predicting no change between like cases. Against 24 measured levels of transition metals placed likewise, HSE06 was 0.18 eV off on average (13% of the gap). That passed our check. Against 9 measured levels in insulators, which are less surely assigned, HSE06 gave a value for 7, and was 0.54 eV off on average (8% of the insulator's calculated gap), mostly too low. That missed our marks, but beat predicting no change between like cases. Against 36 measured valence offsets at insulators, HSE06 was 0.73 eV off on average (36% of their size), mostly too low. That missed our marks, but beat predicting no change between like cases. HSE06's isotropic hyperfine couplings were a median of 22% from 9 measured ones. That missed our marks, but beat predicting no change between like cases. For orthorhombic HfO₂(100) on amorphous SiO₂, the HSE06 barrier for holes from orthorhombic HfO₂ into amorphous SiO₂, as a mean over its interfaces, is 0.52 eV (52%) under the median of 2 laboratories' measurements."}, {"for": ["50%: a vacancy of O, with orthorhombic Hf₀.₅Zr₀.₅O₂"], "about": "Plane-wave PAW DFT, with waves that fade out about a cutoff of 510 eV and end at 561, the one k-point (¼, ¼, ¼) and 0.01 eV of Gaussian smearing. The meta-GGA r²SCAN and the screened hybrid HSE06 each relaxed all the atoms, at a fixed lattice. The learned potential PET-MAD proposed the forms. Each defect is in its lowest held charge, and a group such as OH is whole unless a note says otherwise. A layer's band edges are calculated apart, in the same functional on a k-mesh, and lined up by the potential at its inner atoms. They are the bulk material's, and lack a thin layer's confinement, though a monolayer's are those of the lone sheet. A crystal's have r²SCAN's shift from spin–orbit coupling, which nothing else has, and a glass's lie in the tails of its bands. Against 10 measured activation energies of H₂'s reaction with dangling bonds and of the H's loss, with zero-point terms, HSE06 was 0.35 eV off on average (16% of their size). That missed our marks, but beat predicting no change between like cases. The others' mean misses were: HISS 0.36 eV (17%), r²SCAN 0.39 eV (18%). At the Si and Ge of a channel, its barriers counted from H₂ in the gas were on average 0.33 eV too low (21%), and its energies to free an H atom 0.48 eV too high (18%). Some of the measured barriers count from H₂ dissolved in the oxide, which could move that first error by 0.1 eV (6%) either way. Those are all in Si, SiGe, SiC or SiO₂, and no other material's, passivant's or step's energy was checked. r²SCAN's anharmonic X–H stretches were on average 2.6% from 12 measured ones, some of them on free surfaces. That failed our check, as it did no better between like cases than predicting no change. Against 10 measured levels of dangling bonds at Si and SiC under SiO₂, HSE06 was 0.58 eV off on average (28% of the gap). That failed our check, as it did no better between like cases than predicting no change. On Si its +1/0 levels were on average 0.31 eV too low (28%), and its 0/−1 levels 0.13 eV too high (12%). On SiC those of a C adatom over a second-layer C, which may not be the measured centre, were 2.01 eV too high (62%). Against 46 measured levels of main-group defects in bulk crystals, placed in the middle of such stacks' channels, HSE06 gave a value for 43, and was 0.13 eV off on average (7% of the gap). That missed our marks, but beat predicting no change between like cases. Against 24 measured levels of transition metals placed likewise, HSE06 was 0.18 eV off on average (13% of the gap). That passed our check. Against 9 measured levels in insulators, which are less surely assigned, HSE06 gave a value for 7, and was 0.54 eV off on average (8% of the insulator's calculated gap), mostly too low. That missed our marks, but beat predicting no change between like cases. Against 36 measured valence offsets at insulators, HSE06 was 0.73 eV off on average (36% of their size), mostly too low. That missed our marks, but beat predicting no change between like cases. HSE06's isotropic hyperfine couplings were a median of 22% from 9 measured ones. That missed our marks, but beat predicting no change between like cases."}], "members": [{"member": "0%: a vacancy of O, with orthorhombic HfO₂", "note": "Bare: In HSE06 these atoms have left their sites in the clean stack, by up to 1.6 Å: in charge +1, Si169. The energies and levels of such a charge include that rearrangement. With the passivant: In HSE06 the search found a lower electronic state for charge +4, whose energy is given without a relaxation of its own. With the passivant: In r²SCAN the search found a lower electronic state for charge +4, whose energy is given without a relaxation of its own. With the passivant: In HSE06's charge +1, 0 and −1 a neighbouring N has moved into the vacant site and left its own, which makes another defect. So a level between such a charge and another joins two different defects. With the passivant: In HSE06 these atoms have left their sites in the clean stack, by up to 2.5 Å: in charge +4, +3, +2, +1, 0 and −1, N263. The energies and levels of such a charge include that rearrangement. ", "HSE06": 1.82, "HISS": 2.38, "TASK": 1.12, "r²SCAN": 0.99}, {"member": "50%: a vacancy of O, with orthorhombic Hf₀.₅Zr₀.₅O₂", "note": "With the passivant: In HSE06's charge +6 and +5 every held start rebonded, so that the defect left the site at which it was made, or spread into the glass. A level to a charge that stayed includes that rearrangement, which needn't be undone when the carrier returns. With the passivant: In r²SCAN charge +4 lies 0.50 eV lower, by its relaxation alone, once the defect has moved to a site nearby, which isn't counted here. With the passivant: In HSE06's charge +1 and 0 a neighbouring N has moved into the vacant site and left its own, which makes another defect. So a level between such a charge and another joins two different defects. With the passivant: In HSE06 these atoms have left their sites in the clean stack, by up to 2.5 Å: in charge +4, +3, +2, +1 and 0, N263. The energies and levels of such a charge include that rearrangement. With the passivant: In charge +4 the atoms ended in different forms in HSE06 and r²SCAN, so part of their difference is one of structure. ", "HSE06": 1.84, "HISS": 2.39, "TASK": 1.14, "r²SCAN": 1.01}], "agreement": {"margin": 0.05, "HISS against HSE06": {"on_each_member's_sign": {"agree": 2, "disagree": 0}, "on_each_pair's_order": {"agree": 0, "disagree": 0, "too_close_to_tell": 1}, "mean_difference": 0.555, "mean_absolute_difference_as_percent_of_the_mean_size": 30.3, "mean_absolute_difference_in_changes_between_members_as_percent_of_their_mean_size": null}, "TASK against HSE06": {"on_each_member's_sign": {"agree": 2, "disagree": 0}, "on_each_pair's_order": {"agree": 0, "disagree": 0, "too_close_to_tell": 1}, "mean_difference": -0.7, "mean_absolute_difference_as_percent_of_the_mean_size": 38.3, "mean_absolute_difference_in_changes_between_members_as_percent_of_their_mean_size": null}, "r²SCAN against HSE06": {"on_each_member's_sign": {"agree": 2, "disagree": 0}, "on_each_pair's_order": {"agree": 0, "disagree": 0, "too_close_to_tell": 1}, "mean_difference": -0.83, "mean_absolute_difference_as_percent_of_the_mean_size": 45.4, "mean_absolute_difference_in_changes_between_members_as_percent_of_their_mean_size": null}}}, {"quantity": "the level +2/+1 with the passivant, in eV over the valence edge of the material that each member names", "methods_and_checks": [{"for": ["0%: a vacancy of O, with orthorhombic HfO₂"], "about": "Plane-wave PAW DFT, with waves that fade out about a cutoff of 510 eV and end at 561, the one k-point (¼, ¼, ¼) and 0.01 eV of Gaussian smearing. The meta-GGA r²SCAN and the screened hybrid HSE06 each relaxed all the atoms, at a fixed lattice. The learned potential PET-MAD proposed the forms. Each defect is in its lowest held charge, and a group such as OH is whole unless a note says otherwise. A layer's band edges are calculated apart, in the same functional on a k-mesh, and lined up by the potential at its inner atoms. They are the bulk material's, and lack a thin layer's confinement, though a monolayer's are those of the lone sheet. A crystal's have r²SCAN's shift from spin–orbit coupling, which nothing else has, and a glass's lie in the tails of its bands. Against 10 measured activation energies of H₂'s reaction with dangling bonds and of the H's loss, with zero-point terms, HSE06 was 0.35 eV off on average (16% of their size). That missed our marks, but beat predicting no change between like cases. The others' mean misses were: HISS 0.36 eV (17%), r²SCAN 0.39 eV (18%). At the Si and Ge of a channel, its barriers counted from H₂ in the gas were on average 0.33 eV too low (21%), and its energies to free an H atom 0.48 eV too high (18%). Some of the measured barriers count from H₂ dissolved in the oxide, which could move that first error by 0.1 eV (6%) either way. Those are all in Si, SiGe, SiC or SiO₂, and no other material's, passivant's or step's energy was checked. r²SCAN's anharmonic X–H stretches were on average 2.6% from 12 measured ones, some of them on free surfaces. That failed our check, as it did no better between like cases than predicting no change. Against 10 measured levels of dangling bonds at Si and SiC under SiO₂, HSE06 was 0.58 eV off on average (28% of the gap). That failed our check, as it did no better between like cases than predicting no change. On Si its +1/0 levels were on average 0.31 eV too low (28%), and its 0/−1 levels 0.13 eV too high (12%). On SiC those of a C adatom over a second-layer C, which may not be the measured centre, were 2.01 eV too high (62%). Against 46 measured levels of main-group defects in bulk crystals, placed in the middle of such stacks' channels, HSE06 gave a value for 43, and was 0.13 eV off on average (7% of the gap). That missed our marks, but beat predicting no change between like cases. Against 24 measured levels of transition metals placed likewise, HSE06 was 0.18 eV off on average (13% of the gap). That passed our check. Against 9 measured levels in insulators, which are less surely assigned, HSE06 gave a value for 7, and was 0.54 eV off on average (8% of the insulator's calculated gap), mostly too low. That missed our marks, but beat predicting no change between like cases. Against 36 measured valence offsets at insulators, HSE06 was 0.73 eV off on average (36% of their size), mostly too low. That missed our marks, but beat predicting no change between like cases. HSE06's isotropic hyperfine couplings were a median of 22% from 9 measured ones. That missed our marks, but beat predicting no change between like cases. For orthorhombic HfO₂(100) on amorphous SiO₂, the HSE06 barrier for holes from orthorhombic HfO₂ into amorphous SiO₂, as a mean over its interfaces, is 0.52 eV (52%) under the median of 2 laboratories' measurements."}, {"for": ["50%: a vacancy of O, with orthorhombic Hf₀.₅Zr₀.₅O₂"], "about": "Plane-wave PAW DFT, with waves that fade out about a cutoff of 510 eV and end at 561, the one k-point (¼, ¼, ¼) and 0.01 eV of Gaussian smearing. The meta-GGA r²SCAN and the screened hybrid HSE06 each relaxed all the atoms, at a fixed lattice. The learned potential PET-MAD proposed the forms. Each defect is in its lowest held charge, and a group such as OH is whole unless a note says otherwise. A layer's band edges are calculated apart, in the same functional on a k-mesh, and lined up by the potential at its inner atoms. They are the bulk material's, and lack a thin layer's confinement, though a monolayer's are those of the lone sheet. A crystal's have r²SCAN's shift from spin–orbit coupling, which nothing else has, and a glass's lie in the tails of its bands. Against 10 measured activation energies of H₂'s reaction with dangling bonds and of the H's loss, with zero-point terms, HSE06 was 0.35 eV off on average (16% of their size). That missed our marks, but beat predicting no change between like cases. The others' mean misses were: HISS 0.36 eV (17%), r²SCAN 0.39 eV (18%). At the Si and Ge of a channel, its barriers counted from H₂ in the gas were on average 0.33 eV too low (21%), and its energies to free an H atom 0.48 eV too high (18%). Some of the measured barriers count from H₂ dissolved in the oxide, which could move that first error by 0.1 eV (6%) either way. Those are all in Si, SiGe, SiC or SiO₂, and no other material's, passivant's or step's energy was checked. r²SCAN's anharmonic X–H stretches were on average 2.6% from 12 measured ones, some of them on free surfaces. That failed our check, as it did no better between like cases than predicting no change. Against 10 measured levels of dangling bonds at Si and SiC under SiO₂, HSE06 was 0.58 eV off on average (28% of the gap). That failed our check, as it did no better between like cases than predicting no change. On Si its +1/0 levels were on average 0.31 eV too low (28%), and its 0/−1 levels 0.13 eV too high (12%). On SiC those of a C adatom over a second-layer C, which may not be the measured centre, were 2.01 eV too high (62%). Against 46 measured levels of main-group defects in bulk crystals, placed in the middle of such stacks' channels, HSE06 gave a value for 43, and was 0.13 eV off on average (7% of the gap). That missed our marks, but beat predicting no change between like cases. Against 24 measured levels of transition metals placed likewise, HSE06 was 0.18 eV off on average (13% of the gap). That passed our check. Against 9 measured levels in insulators, which are less surely assigned, HSE06 gave a value for 7, and was 0.54 eV off on average (8% of the insulator's calculated gap), mostly too low. That missed our marks, but beat predicting no change between like cases. Against 36 measured valence offsets at insulators, HSE06 was 0.73 eV off on average (36% of their size), mostly too low. That missed our marks, but beat predicting no change between like cases. HSE06's isotropic hyperfine couplings were a median of 22% from 9 measured ones. That missed our marks, but beat predicting no change between like cases."}], "members": [{"member": "0%: a vacancy of O, with orthorhombic HfO₂", "note": "In HSE06 these two charges are never the lowest together. Bare: In HSE06 these atoms have left their sites in the clean stack, by up to 1.6 Å: in charge +1, Si169. The energies and levels of such a charge include that rearrangement. With the passivant: In HSE06 the search found a lower electronic state for charge +4, whose energy is given without a relaxation of its own. With the passivant: In r²SCAN the search found a lower electronic state for charge +4, whose energy is given without a relaxation of its own. With the passivant: In HSE06's charge +1, 0 and −1 a neighbouring N has moved into the vacant site and left its own, which makes another defect. So a level between such a charge and another joins two different defects. With the passivant: In HSE06 these atoms have left their sites in the clean stack, by up to 2.5 Å: in charge +4, +3, +2, +1, 0 and −1, N263. The energies and levels of such a charge include that rearrangement. ", "HSE06": 1.85, "HISS": 2.29, "TASK": 1.03, "r²SCAN": 0.87}, {"member": "50%: a vacancy of O, with orthorhombic Hf₀.₅Zr₀.₅O₂", "note": "In HSE06 these two charges are never the lowest together. With the passivant: In HSE06's charge +6 and +5 every held start rebonded, so that the defect left the site at which it was made, or spread into the glass. A level to a charge that stayed includes that rearrangement, which needn't be undone when the carrier returns. With the passivant: In r²SCAN charge +4 lies 0.50 eV lower, by its relaxation alone, once the defect has moved to a site nearby, which isn't counted here. With the passivant: In HSE06's charge +1 and 0 a neighbouring N has moved into the vacant site and left its own, which makes another defect. So a level between such a charge and another joins two different defects. With the passivant: In HSE06 these atoms have left their sites in the clean stack, by up to 2.5 Å: in charge +4, +3, +2, +1 and 0, N263. The energies and levels of such a charge include that rearrangement. With the passivant: In charge +4 the atoms ended in different forms in HSE06 and r²SCAN, so part of their difference is one of structure. ", "HSE06": 1.9, "HISS": 2.32, "TASK": 1.08, "r²SCAN": 0.91}], "agreement": {"margin": 0.05, "HISS against HSE06": {"on_each_member's_sign": {"agree": 2, "disagree": 0}, "on_each_pair's_order": {"agree": 0, "disagree": 0, "too_close_to_tell": 1}, "mean_difference": 0.43, "mean_absolute_difference_as_percent_of_the_mean_size": 22.9, "mean_absolute_difference_in_changes_between_members_as_percent_of_their_mean_size": null}, "TASK against HSE06": {"on_each_member's_sign": {"agree": 2, "disagree": 0}, "on_each_pair's_order": {"agree": 0, "disagree": 0, "too_close_to_tell": 1}, "mean_difference": -0.82, "mean_absolute_difference_as_percent_of_the_mean_size": 43.7, "mean_absolute_difference_in_changes_between_members_as_percent_of_their_mean_size": null}, "r²SCAN against HSE06": {"on_each_member's_sign": {"agree": 2, "disagree": 0}, "on_each_pair's_order": {"agree": 0, "disagree": 0, "too_close_to_tell": 1}, "mean_difference": -0.985, "mean_absolute_difference_as_percent_of_the_mean_size": 52.5, "mean_absolute_difference_in_changes_between_members_as_percent_of_their_mean_size": null}}}, {"quantity": "the level +1/0 with the passivant, in eV over the valence edge of the material that each member names", "methods_and_checks": [{"for": ["0%: a vacancy of O, with orthorhombic HfO₂"], "about": "Plane-wave PAW DFT, with waves that fade out about a cutoff of 510 eV and end at 561, the one k-point (¼, ¼, ¼) and 0.01 eV of Gaussian smearing. The meta-GGA r²SCAN and the screened hybrid HSE06 each relaxed all the atoms, at a fixed lattice. The learned potential PET-MAD proposed the forms. Each defect is in its lowest held charge, and a group such as OH is whole unless a note says otherwise. A layer's band edges are calculated apart, in the same functional on a k-mesh, and lined up by the potential at its inner atoms. They are the bulk material's, and lack a thin layer's confinement, though a monolayer's are those of the lone sheet. A crystal's have r²SCAN's shift from spin–orbit coupling, which nothing else has, and a glass's lie in the tails of its bands. Against 10 measured activation energies of H₂'s reaction with dangling bonds and of the H's loss, with zero-point terms, HSE06 was 0.35 eV off on average (16% of their size). That missed our marks, but beat predicting no change between like cases. The others' mean misses were: HISS 0.36 eV (17%), r²SCAN 0.39 eV (18%). At the Si and Ge of a channel, its barriers counted from H₂ in the gas were on average 0.33 eV too low (21%), and its energies to free an H atom 0.48 eV too high (18%). Some of the measured barriers count from H₂ dissolved in the oxide, which could move that first error by 0.1 eV (6%) either way. Those are all in Si, SiGe, SiC or SiO₂, and no other material's, passivant's or step's energy was checked. r²SCAN's anharmonic X–H stretches were on average 2.6% from 12 measured ones, some of them on free surfaces. That failed our check, as it did no better between like cases than predicting no change. Against 10 measured levels of dangling bonds at Si and SiC under SiO₂, HSE06 was 0.58 eV off on average (28% of the gap). That failed our check, as it did no better between like cases than predicting no change. On Si its +1/0 levels were on average 0.31 eV too low (28%), and its 0/−1 levels 0.13 eV too high (12%). On SiC those of a C adatom over a second-layer C, which may not be the measured centre, were 2.01 eV too high (62%). Against 46 measured levels of main-group defects in bulk crystals, placed in the middle of such stacks' channels, HSE06 gave a value for 43, and was 0.13 eV off on average (7% of the gap). That missed our marks, but beat predicting no change between like cases. Against 24 measured levels of transition metals placed likewise, HSE06 was 0.18 eV off on average (13% of the gap). That passed our check. Against 9 measured levels in insulators, which are less surely assigned, HSE06 gave a value for 7, and was 0.54 eV off on average (8% of the insulator's calculated gap), mostly too low. That missed our marks, but beat predicting no change between like cases. Against 36 measured valence offsets at insulators, HSE06 was 0.73 eV off on average (36% of their size), mostly too low. That missed our marks, but beat predicting no change between like cases. HSE06's isotropic hyperfine couplings were a median of 22% from 9 measured ones. That missed our marks, but beat predicting no change between like cases. For orthorhombic HfO₂(100) on amorphous SiO₂, the HSE06 barrier for holes from orthorhombic HfO₂ into amorphous SiO₂, as a mean over its interfaces, is 0.52 eV (52%) under the median of 2 laboratories' measurements."}, {"for": ["50%: a vacancy of O, with orthorhombic Hf₀.₅Zr₀.₅O₂"], "about": "Plane-wave PAW DFT, with waves that fade out about a cutoff of 510 eV and end at 561, the one k-point (¼, ¼, ¼) and 0.01 eV of Gaussian smearing. The meta-GGA r²SCAN and the screened hybrid HSE06 each relaxed all the atoms, at a fixed lattice. The learned potential PET-MAD proposed the forms. Each defect is in its lowest held charge, and a group such as OH is whole unless a note says otherwise. A layer's band edges are calculated apart, in the same functional on a k-mesh, and lined up by the potential at its inner atoms. They are the bulk material's, and lack a thin layer's confinement, though a monolayer's are those of the lone sheet. A crystal's have r²SCAN's shift from spin–orbit coupling, which nothing else has, and a glass's lie in the tails of its bands. Against 10 measured activation energies of H₂'s reaction with dangling bonds and of the H's loss, with zero-point terms, HSE06 was 0.35 eV off on average (16% of their size). That missed our marks, but beat predicting no change between like cases. The others' mean misses were: HISS 0.36 eV (17%), r²SCAN 0.39 eV (18%). At the Si and Ge of a channel, its barriers counted from H₂ in the gas were on average 0.33 eV too low (21%), and its energies to free an H atom 0.48 eV too high (18%). Some of the measured barriers count from H₂ dissolved in the oxide, which could move that first error by 0.1 eV (6%) either way. Those are all in Si, SiGe, SiC or SiO₂, and no other material's, passivant's or step's energy was checked. r²SCAN's anharmonic X–H stretches were on average 2.6% from 12 measured ones, some of them on free surfaces. That failed our check, as it did no better between like cases than predicting no change. Against 10 measured levels of dangling bonds at Si and SiC under SiO₂, HSE06 was 0.58 eV off on average (28% of the gap). That failed our check, as it did no better between like cases than predicting no change. On Si its +1/0 levels were on average 0.31 eV too low (28%), and its 0/−1 levels 0.13 eV too high (12%). On SiC those of a C adatom over a second-layer C, which may not be the measured centre, were 2.01 eV too high (62%). Against 46 measured levels of main-group defects in bulk crystals, placed in the middle of such stacks' channels, HSE06 gave a value for 43, and was 0.13 eV off on average (7% of the gap). That missed our marks, but beat predicting no change between like cases. Against 24 measured levels of transition metals placed likewise, HSE06 was 0.18 eV off on average (13% of the gap). That passed our check. Against 9 measured levels in insulators, which are less surely assigned, HSE06 gave a value for 7, and was 0.54 eV off on average (8% of the insulator's calculated gap), mostly too low. That missed our marks, but beat predicting no change between like cases. Against 36 measured valence offsets at insulators, HSE06 was 0.73 eV off on average (36% of their size), mostly too low. That missed our marks, but beat predicting no change between like cases. HSE06's isotropic hyperfine couplings were a median of 22% from 9 measured ones. That missed our marks, but beat predicting no change between like cases."}], "members": [{"member": "0%: a vacancy of O, with orthorhombic HfO₂", "note": "In HSE06 these two charges are never the lowest together. Bare: In HSE06 these atoms have left their sites in the clean stack, by up to 1.6 Å: in charge +1, Si169. The energies and levels of such a charge include that rearrangement. With the passivant: In HSE06 the search found a lower electronic state for charge +4, whose energy is given without a relaxation of its own. With the passivant: In r²SCAN the search found a lower electronic state for charge +4, whose energy is given without a relaxation of its own. With the passivant: In HSE06's charge +1, 0 and −1 a neighbouring N has moved into the vacant site and left its own, which makes another defect. So a level between such a charge and another joins two different defects. With the passivant: In HSE06 these atoms have left their sites in the clean stack, by up to 2.5 Å: in charge +4, +3, +2, +1, 0 and −1, N263. The energies and levels of such a charge include that rearrangement. ", "HSE06": 1.7, "HISS": 2.38, "TASK": 0.97, "r²SCAN": 0.97}, {"member": "50%: a vacancy of O, with orthorhombic Hf₀.₅Zr₀.₅O₂", "note": "In HSE06 these two charges are never the lowest together. With the passivant: In HSE06's charge +6 and +5 every held start rebonded, so that the defect left the site at which it was made, or spread into the glass. A level to a charge that stayed includes that rearrangement, which needn't be undone when the carrier returns. With the passivant: In r²SCAN charge +4 lies 0.50 eV lower, by its relaxation alone, once the defect has moved to a site nearby, which isn't counted here. With the passivant: In HSE06's charge +1 and 0 a neighbouring N has moved into the vacant site and left its own, which makes another defect. So a level between such a charge and another joins two different defects. With the passivant: In HSE06 these atoms have left their sites in the clean stack, by up to 2.5 Å: in charge +4, +3, +2, +1 and 0, N263. The energies and levels of such a charge include that rearrangement. With the passivant: In charge +4 the atoms ended in different forms in HSE06 and r²SCAN, so part of their difference is one of structure. ", "HSE06": 1.68, "HISS": 2.36, "TASK": 0.93, "r²SCAN": 0.95}], "agreement": {"margin": 0.05, "HISS against HSE06": {"on_each_member's_sign": {"agree": 2, "disagree": 0}, "on_each_pair's_order": {"agree": 0, "disagree": 0, "too_close_to_tell": 1}, "mean_difference": 0.68, "mean_absolute_difference_as_percent_of_the_mean_size": 40.2, "mean_absolute_difference_in_changes_between_members_as_percent_of_their_mean_size": null}, "TASK against HSE06": {"on_each_member's_sign": {"agree": 2, "disagree": 0}, "on_each_pair's_order": {"agree": 0, "disagree": 0, "too_close_to_tell": 1}, "mean_difference": -0.74, "mean_absolute_difference_as_percent_of_the_mean_size": 43.8, "mean_absolute_difference_in_changes_between_members_as_percent_of_their_mean_size": null}, "r²SCAN against HSE06": {"on_each_member's_sign": {"agree": 2, "disagree": 0}, "on_each_pair's_order": {"agree": 0, "disagree": 0, "too_close_to_tell": 1}, "mean_difference": -0.73, "mean_absolute_difference_as_percent_of_the_mean_size": 43.2, "mean_absolute_difference_in_changes_between_members_as_percent_of_their_mean_size": null}}}, {"quantity": "the level 0/−1 with the passivant, in eV over the valence edge of the material that each member names", "methods_and_checks": [{"for": ["0%: a vacancy of O, with orthorhombic HfO₂"], "about": "Plane-wave PAW DFT, with waves that fade out about a cutoff of 510 eV and end at 561, the one k-point (¼, ¼, ¼) and 0.01 eV of Gaussian smearing. The meta-GGA r²SCAN and the screened hybrid HSE06 each relaxed all the atoms, at a fixed lattice. The learned potential PET-MAD proposed the forms. Each defect is in its lowest held charge, and a group such as OH is whole unless a note says otherwise. A layer's band edges are calculated apart, in the same functional on a k-mesh, and lined up by the potential at its inner atoms. They are the bulk material's, and lack a thin layer's confinement, though a monolayer's are those of the lone sheet. A crystal's have r²SCAN's shift from spin–orbit coupling, which nothing else has, and a glass's lie in the tails of its bands. Against 10 measured activation energies of H₂'s reaction with dangling bonds and of the H's loss, with zero-point terms, HSE06 was 0.35 eV off on average (16% of their size). That missed our marks, but beat predicting no change between like cases. The others' mean misses were: HISS 0.36 eV (17%), r²SCAN 0.39 eV (18%). At the Si and Ge of a channel, its barriers counted from H₂ in the gas were on average 0.33 eV too low (21%), and its energies to free an H atom 0.48 eV too high (18%). Some of the measured barriers count from H₂ dissolved in the oxide, which could move that first error by 0.1 eV (6%) either way. Those are all in Si, SiGe, SiC or SiO₂, and no other material's, passivant's or step's energy was checked. r²SCAN's anharmonic X–H stretches were on average 2.6% from 12 measured ones, some of them on free surfaces. That failed our check, as it did no better between like cases than predicting no change. Against 10 measured levels of dangling bonds at Si and SiC under SiO₂, HSE06 was 0.58 eV off on average (28% of the gap). That failed our check, as it did no better between like cases than predicting no change. On Si its +1/0 levels were on average 0.31 eV too low (28%), and its 0/−1 levels 0.13 eV too high (12%). On SiC those of a C adatom over a second-layer C, which may not be the measured centre, were 2.01 eV too high (62%). Against 46 measured levels of main-group defects in bulk crystals, placed in the middle of such stacks' channels, HSE06 gave a value for 43, and was 0.13 eV off on average (7% of the gap). That missed our marks, but beat predicting no change between like cases. Against 24 measured levels of transition metals placed likewise, HSE06 was 0.18 eV off on average (13% of the gap). That passed our check. Against 9 measured levels in insulators, which are less surely assigned, HSE06 gave a value for 7, and was 0.54 eV off on average (8% of the insulator's calculated gap), mostly too low. That missed our marks, but beat predicting no change between like cases. Against 36 measured valence offsets at insulators, HSE06 was 0.73 eV off on average (36% of their size), mostly too low. That missed our marks, but beat predicting no change between like cases. HSE06's isotropic hyperfine couplings were a median of 22% from 9 measured ones. That missed our marks, but beat predicting no change between like cases. For orthorhombic HfO₂(100) on amorphous SiO₂, the HSE06 barrier for holes from orthorhombic HfO₂ into amorphous SiO₂, as a mean over its interfaces, is 0.52 eV (52%) under the median of 2 laboratories' measurements."}, {"for": ["50%: a vacancy of O, with orthorhombic Hf₀.₅Zr₀.₅O₂"], "about": "Plane-wave PAW DFT, with waves that fade out about a cutoff of 510 eV and end at 561, the one k-point (¼, ¼, ¼) and 0.01 eV of Gaussian smearing. The meta-GGA r²SCAN and the screened hybrid HSE06 each relaxed all the atoms, at a fixed lattice. The learned potential PET-MAD proposed the forms. Each defect is in its lowest held charge, and a group such as OH is whole unless a note says otherwise. A layer's band edges are calculated apart, in the same functional on a k-mesh, and lined up by the potential at its inner atoms. They are the bulk material's, and lack a thin layer's confinement, though a monolayer's are those of the lone sheet. A crystal's have r²SCAN's shift from spin–orbit coupling, which nothing else has, and a glass's lie in the tails of its bands. Against 10 measured activation energies of H₂'s reaction with dangling bonds and of the H's loss, with zero-point terms, HSE06 was 0.35 eV off on average (16% of their size). That missed our marks, but beat predicting no change between like cases. The others' mean misses were: HISS 0.36 eV (17%), r²SCAN 0.39 eV (18%). At the Si and Ge of a channel, its barriers counted from H₂ in the gas were on average 0.33 eV too low (21%), and its energies to free an H atom 0.48 eV too high (18%). Some of the measured barriers count from H₂ dissolved in the oxide, which could move that first error by 0.1 eV (6%) either way. Those are all in Si, SiGe, SiC or SiO₂, and no other material's, passivant's or step's energy was checked. r²SCAN's anharmonic X–H stretches were on average 2.6% from 12 measured ones, some of them on free surfaces. That failed our check, as it did no better between like cases than predicting no change. Against 10 measured levels of dangling bonds at Si and SiC under SiO₂, HSE06 was 0.58 eV off on average (28% of the gap). That failed our check, as it did no better between like cases than predicting no change. On Si its +1/0 levels were on average 0.31 eV too low (28%), and its 0/−1 levels 0.13 eV too high (12%). On SiC those of a C adatom over a second-layer C, which may not be the measured centre, were 2.01 eV too high (62%). Against 46 measured levels of main-group defects in bulk crystals, placed in the middle of such stacks' channels, HSE06 gave a value for 43, and was 0.13 eV off on average (7% of the gap). That missed our marks, but beat predicting no change between like cases. Against 24 measured levels of transition metals placed likewise, HSE06 was 0.18 eV off on average (13% of the gap). That passed our check. Against 9 measured levels in insulators, which are less surely assigned, HSE06 gave a value for 7, and was 0.54 eV off on average (8% of the insulator's calculated gap), mostly too low. That missed our marks, but beat predicting no change between like cases. Against 36 measured valence offsets at insulators, HSE06 was 0.73 eV off on average (36% of their size), mostly too low. That missed our marks, but beat predicting no change between like cases. HSE06's isotropic hyperfine couplings were a median of 22% from 9 measured ones. That missed our marks, but beat predicting no change between like cases."}], "members": [{"member": "0%: a vacancy of O, with orthorhombic HfO₂", "note": "In HSE06 these two charges are never the lowest together. Bare: In HSE06 these atoms have left their sites in the clean stack, by up to 1.6 Å: in charge +1, Si169. The energies and levels of such a charge include that rearrangement. With the passivant: In HSE06 the search found a lower electronic state for charge +4, whose energy is given without a relaxation of its own. With the passivant: In r²SCAN the search found a lower electronic state for charge +4, whose energy is given without a relaxation of its own. With the passivant: In HSE06's charge +1, 0 and −1 a neighbouring N has moved into the vacant site and left its own, which makes another defect. So a level between such a charge and another joins two different defects. With the passivant: In HSE06 these atoms have left their sites in the clean stack, by up to 2.5 Å: in charge +4, +3, +2, +1, 0 and −1, N263. The energies and levels of such a charge include that rearrangement. ", "HSE06": 5.84, "HISS": 6.67, "TASK": 5.43, "r²SCAN": 4.92}, {"member": "50%: a vacancy of O, with orthorhombic Hf₀.₅Zr₀.₅O₂", "note": "In HSE06 these two charges are never the lowest together. With the passivant: In HSE06's charge +6 and +5 every held start rebonded, so that the defect left the site at which it was made, or spread into the glass. A level to a charge that stayed includes that rearrangement, which needn't be undone when the carrier returns. With the passivant: In r²SCAN charge +4 lies 0.50 eV lower, by its relaxation alone, once the defect has moved to a site nearby, which isn't counted here. With the passivant: In HSE06's charge +1 and 0 a neighbouring N has moved into the vacant site and left its own, which makes another defect. So a level between such a charge and another joins two different defects. With the passivant: In HSE06 these atoms have left their sites in the clean stack, by up to 2.5 Å: in charge +4, +3, +2, +1 and 0, N263. The energies and levels of such a charge include that rearrangement. With the passivant: In charge +4 the atoms ended in different forms in HSE06 and r²SCAN, so part of their difference is one of structure. ", "HSE06": 6.81, "HISS": 7.76, "TASK": 5.88, "r²SCAN": 5.97}], "agreement": {"margin": 0.05, "HISS against HSE06": {"on_each_member's_sign": {"agree": 2, "disagree": 0}, "on_each_pair's_order": {"agree": 1, "disagree": 0}, "mean_difference": 0.89, "mean_absolute_difference_as_percent_of_the_mean_size": 14.1, "mean_absolute_difference_in_changes_between_members_as_percent_of_their_mean_size": 12.4}, "TASK against HSE06": {"on_each_member's_sign": {"agree": 2, "disagree": 0}, "on_each_pair's_order": {"agree": 1, "disagree": 0}, "mean_difference": -0.67, "mean_absolute_difference_as_percent_of_the_mean_size": 10.6, "mean_absolute_difference_in_changes_between_members_as_percent_of_their_mean_size": 53.6}, "r²SCAN against HSE06": {"on_each_member's_sign": {"agree": 2, "disagree": 0}, "on_each_pair's_order": {"agree": 1, "disagree": 0}, "mean_difference": -0.88, "mean_absolute_difference_as_percent_of_the_mean_size": 13.9, "mean_absolute_difference_in_changes_between_members_as_percent_of_their_mean_size": 8.2}}}, {"quantity": "the level 0/−2 with the passivant, in eV over the valence edge of the material that each member names", "methods_and_checks": [{"for": ["0%: a vacancy of O, with orthorhombic HfO₂"], "about": "Plane-wave PAW DFT, with waves that fade out about a cutoff of 510 eV and end at 561, the one k-point (¼, ¼, ¼) and 0.01 eV of Gaussian smearing. The meta-GGA r²SCAN and the screened hybrid HSE06 each relaxed all the atoms, at a fixed lattice. The learned potential PET-MAD proposed the forms. Each defect is in its lowest held charge, and a group such as OH is whole unless a note says otherwise. A layer's band edges are calculated apart, in the same functional on a k-mesh, and lined up by the potential at its inner atoms. They are the bulk material's, and lack a thin layer's confinement, though a monolayer's are those of the lone sheet. A crystal's have r²SCAN's shift from spin–orbit coupling, which nothing else has, and a glass's lie in the tails of its bands. Against 10 measured activation energies of H₂'s reaction with dangling bonds and of the H's loss, with zero-point terms, HSE06 was 0.35 eV off on average (16% of their size). That missed our marks, but beat predicting no change between like cases. The others' mean misses were: HISS 0.36 eV (17%), r²SCAN 0.39 eV (18%). At the Si and Ge of a channel, its barriers counted from H₂ in the gas were on average 0.33 eV too low (21%), and its energies to free an H atom 0.48 eV too high (18%). Some of the measured barriers count from H₂ dissolved in the oxide, which could move that first error by 0.1 eV (6%) either way. Those are all in Si, SiGe, SiC or SiO₂, and no other material's, passivant's or step's energy was checked. r²SCAN's anharmonic X–H stretches were on average 2.6% from 12 measured ones, some of them on free surfaces. That failed our check, as it did no better between like cases than predicting no change. Against 10 measured levels of dangling bonds at Si and SiC under SiO₂, HSE06 was 0.58 eV off on average (28% of the gap). That failed our check, as it did no better between like cases than predicting no change. On Si its +1/0 levels were on average 0.31 eV too low (28%), and its 0/−1 levels 0.13 eV too high (12%). On SiC those of a C adatom over a second-layer C, which may not be the measured centre, were 2.01 eV too high (62%). Against 46 measured levels of main-group defects in bulk crystals, placed in the middle of such stacks' channels, HSE06 gave a value for 43, and was 0.13 eV off on average (7% of the gap). That missed our marks, but beat predicting no change between like cases. Against 24 measured levels of transition metals placed likewise, HSE06 was 0.18 eV off on average (13% of the gap). That passed our check. Against 9 measured levels in insulators, which are less surely assigned, HSE06 gave a value for 7, and was 0.54 eV off on average (8% of the insulator's calculated gap), mostly too low. That missed our marks, but beat predicting no change between like cases. Against 36 measured valence offsets at insulators, HSE06 was 0.73 eV off on average (36% of their size), mostly too low. That missed our marks, but beat predicting no change between like cases. HSE06's isotropic hyperfine couplings were a median of 22% from 9 measured ones. That missed our marks, but beat predicting no change between like cases. For orthorhombic HfO₂(100) on amorphous SiO₂, the HSE06 barrier for holes from orthorhombic HfO₂ into amorphous SiO₂, as a mean over its interfaces, is 0.52 eV (52%) under the median of 2 laboratories' measurements."}, {"for": ["50%: a vacancy of O, with orthorhombic Hf₀.₅Zr₀.₅O₂"], "about": "Plane-wave PAW DFT, with waves that fade out about a cutoff of 510 eV and end at 561, the one k-point (¼, ¼, ¼) and 0.01 eV of Gaussian smearing. The meta-GGA r²SCAN and the screened hybrid HSE06 each relaxed all the atoms, at a fixed lattice. The learned potential PET-MAD proposed the forms. Each defect is in its lowest held charge, and a group such as OH is whole unless a note says otherwise. A layer's band edges are calculated apart, in the same functional on a k-mesh, and lined up by the potential at its inner atoms. They are the bulk material's, and lack a thin layer's confinement, though a monolayer's are those of the lone sheet. A crystal's have r²SCAN's shift from spin–orbit coupling, which nothing else has, and a glass's lie in the tails of its bands. Against 10 measured activation energies of H₂'s reaction with dangling bonds and of the H's loss, with zero-point terms, HSE06 was 0.35 eV off on average (16% of their size). That missed our marks, but beat predicting no change between like cases. The others' mean misses were: HISS 0.36 eV (17%), r²SCAN 0.39 eV (18%). At the Si and Ge of a channel, its barriers counted from H₂ in the gas were on average 0.33 eV too low (21%), and its energies to free an H atom 0.48 eV too high (18%). Some of the measured barriers count from H₂ dissolved in the oxide, which could move that first error by 0.1 eV (6%) either way. Those are all in Si, SiGe, SiC or SiO₂, and no other material's, passivant's or step's energy was checked. r²SCAN's anharmonic X–H stretches were on average 2.6% from 12 measured ones, some of them on free surfaces. That failed our check, as it did no better between like cases than predicting no change. Against 10 measured levels of dangling bonds at Si and SiC under SiO₂, HSE06 was 0.58 eV off on average (28% of the gap). That failed our check, as it did no better between like cases than predicting no change. On Si its +1/0 levels were on average 0.31 eV too low (28%), and its 0/−1 levels 0.13 eV too high (12%). On SiC those of a C adatom over a second-layer C, which may not be the measured centre, were 2.01 eV too high (62%). Against 46 measured levels of main-group defects in bulk crystals, placed in the middle of such stacks' channels, HSE06 gave a value for 43, and was 0.13 eV off on average (7% of the gap). That missed our marks, but beat predicting no change between like cases. Against 24 measured levels of transition metals placed likewise, HSE06 was 0.18 eV off on average (13% of the gap). That passed our check. Against 9 measured levels in insulators, which are less surely assigned, HSE06 gave a value for 7, and was 0.54 eV off on average (8% of the insulator's calculated gap), mostly too low. That missed our marks, but beat predicting no change between like cases. Against 36 measured valence offsets at insulators, HSE06 was 0.73 eV off on average (36% of their size), mostly too low. That missed our marks, but beat predicting no change between like cases. HSE06's isotropic hyperfine couplings were a median of 22% from 9 measured ones. That missed our marks, but beat predicting no change between like cases."}], "members": [{"member": "0%: a vacancy of O, with orthorhombic HfO₂", "note": "Bare: In HSE06 these atoms have left their sites in the clean stack, by up to 1.6 Å: in charge +1, Si169. The energies and levels of such a charge include that rearrangement. With the passivant: In HSE06 the search found a lower electronic state for charge +4, whose energy is given without a relaxation of its own. With the passivant: In r²SCAN the search found a lower electronic state for charge +4, whose energy is given without a relaxation of its own. With the passivant: In HSE06's charge +1, 0 and −1 a neighbouring N has moved into the vacant site and left its own, which makes another defect. So a level between such a charge and another joins two different defects. With the passivant: In HSE06 these atoms have left their sites in the clean stack, by up to 2.5 Å: in charge +4, +3, +2, +1, 0 and −1, N263. The energies and levels of such a charge include that rearrangement. ", "HSE06": 5.25, "HISS": 6.09, "TASK": 4.63, "r²SCAN": 4.41}, {"member": "50%: a vacancy of O, with orthorhombic Hf₀.₅Zr₀.₅O₂", "note": "With the passivant: In HSE06's charge +6 and +5 every held start rebonded, so that the defect left the site at which it was made, or spread into the glass. A level to a charge that stayed includes that rearrangement, which needn't be undone when the carrier returns. With the passivant: In r²SCAN charge +4 lies 0.50 eV lower, by its relaxation alone, once the defect has moved to a site nearby, which isn't counted here. With the passivant: In HSE06's charge +1 and 0 a neighbouring N has moved into the vacant site and left its own, which makes another defect. So a level between such a charge and another joins two different defects. With the passivant: In HSE06 these atoms have left their sites in the clean stack, by up to 2.5 Å: in charge +4, +3, +2, +1 and 0, N263. The energies and levels of such a charge include that rearrangement. With the passivant: In charge +4 the atoms ended in different forms in HSE06 and r²SCAN, so part of their difference is one of structure. ", "HSE06": 5.25, "HISS": 6.11, "TASK": 4.63, "r²SCAN": 4.45}], "agreement": {"margin": 0.05, "HISS against HSE06": {"on_each_member's_sign": {"agree": 2, "disagree": 0}, "on_each_pair's_order": {"agree": 0, "disagree": 0, "too_close_to_tell": 1}, "mean_difference": 0.85, "mean_absolute_difference_as_percent_of_the_mean_size": 16.2, "mean_absolute_difference_in_changes_between_members_as_percent_of_their_mean_size": null}, "TASK against HSE06": {"on_each_member's_sign": {"agree": 2, "disagree": 0}, "on_each_pair's_order": {"agree": 0, "disagree": 0, "too_close_to_tell": 1}, "mean_difference": -0.62, "mean_absolute_difference_as_percent_of_the_mean_size": 11.8, "mean_absolute_difference_in_changes_between_members_as_percent_of_their_mean_size": null}, "r²SCAN against HSE06": {"on_each_member's_sign": {"agree": 2, "disagree": 0}, "on_each_pair's_order": {"agree": 0, "disagree": 0, "too_close_to_tell": 1}, "mean_difference": -0.82, "mean_absolute_difference_as_percent_of_the_mean_size": 15.6, "mean_absolute_difference_in_changes_between_members_as_percent_of_their_mean_size": null}}}, {"quantity": "the level −1/−2 with the passivant, in eV over the valence edge of the material that each member names", "methods_and_checks": [{"for": ["0%: a vacancy of O, with orthorhombic HfO₂"], "about": "Plane-wave PAW DFT, with waves that fade out about a cutoff of 510 eV and end at 561, the one k-point (¼, ¼, ¼) and 0.01 eV of Gaussian smearing. The meta-GGA r²SCAN and the screened hybrid HSE06 each relaxed all the atoms, at a fixed lattice. The learned potential PET-MAD proposed the forms. Each defect is in its lowest held charge, and a group such as OH is whole unless a note says otherwise. A layer's band edges are calculated apart, in the same functional on a k-mesh, and lined up by the potential at its inner atoms. They are the bulk material's, and lack a thin layer's confinement, though a monolayer's are those of the lone sheet. A crystal's have r²SCAN's shift from spin–orbit coupling, which nothing else has, and a glass's lie in the tails of its bands. Against 10 measured activation energies of H₂'s reaction with dangling bonds and of the H's loss, with zero-point terms, HSE06 was 0.35 eV off on average (16% of their size). That missed our marks, but beat predicting no change between like cases. The others' mean misses were: HISS 0.36 eV (17%), r²SCAN 0.39 eV (18%). At the Si and Ge of a channel, its barriers counted from H₂ in the gas were on average 0.33 eV too low (21%), and its energies to free an H atom 0.48 eV too high (18%). Some of the measured barriers count from H₂ dissolved in the oxide, which could move that first error by 0.1 eV (6%) either way. Those are all in Si, SiGe, SiC or SiO₂, and no other material's, passivant's or step's energy was checked. r²SCAN's anharmonic X–H stretches were on average 2.6% from 12 measured ones, some of them on free surfaces. That failed our check, as it did no better between like cases than predicting no change. Against 10 measured levels of dangling bonds at Si and SiC under SiO₂, HSE06 was 0.58 eV off on average (28% of the gap). That failed our check, as it did no better between like cases than predicting no change. On Si its +1/0 levels were on average 0.31 eV too low (28%), and its 0/−1 levels 0.13 eV too high (12%). On SiC those of a C adatom over a second-layer C, which may not be the measured centre, were 2.01 eV too high (62%). Against 46 measured levels of main-group defects in bulk crystals, placed in the middle of such stacks' channels, HSE06 gave a value for 43, and was 0.13 eV off on average (7% of the gap). That missed our marks, but beat predicting no change between like cases. Against 24 measured levels of transition metals placed likewise, HSE06 was 0.18 eV off on average (13% of the gap). That passed our check. Against 9 measured levels in insulators, which are less surely assigned, HSE06 gave a value for 7, and was 0.54 eV off on average (8% of the insulator's calculated gap), mostly too low. That missed our marks, but beat predicting no change between like cases. Against 36 measured valence offsets at insulators, HSE06 was 0.73 eV off on average (36% of their size), mostly too low. That missed our marks, but beat predicting no change between like cases. HSE06's isotropic hyperfine couplings were a median of 22% from 9 measured ones. That missed our marks, but beat predicting no change between like cases. For orthorhombic HfO₂(100) on amorphous SiO₂, the HSE06 barrier for holes from orthorhombic HfO₂ into amorphous SiO₂, as a mean over its interfaces, is 0.52 eV (52%) under the median of 2 laboratories' measurements."}, {"for": ["50%: a vacancy of O, with orthorhombic Hf₀.₅Zr₀.₅O₂"], "about": "Plane-wave PAW DFT, with waves that fade out about a cutoff of 510 eV and end at 561, the one k-point (¼, ¼, ¼) and 0.01 eV of Gaussian smearing. The meta-GGA r²SCAN and the screened hybrid HSE06 each relaxed all the atoms, at a fixed lattice. The learned potential PET-MAD proposed the forms. Each defect is in its lowest held charge, and a group such as OH is whole unless a note says otherwise. A layer's band edges are calculated apart, in the same functional on a k-mesh, and lined up by the potential at its inner atoms. They are the bulk material's, and lack a thin layer's confinement, though a monolayer's are those of the lone sheet. A crystal's have r²SCAN's shift from spin–orbit coupling, which nothing else has, and a glass's lie in the tails of its bands. Against 10 measured activation energies of H₂'s reaction with dangling bonds and of the H's loss, with zero-point terms, HSE06 was 0.35 eV off on average (16% of their size). That missed our marks, but beat predicting no change between like cases. The others' mean misses were: HISS 0.36 eV (17%), r²SCAN 0.39 eV (18%). At the Si and Ge of a channel, its barriers counted from H₂ in the gas were on average 0.33 eV too low (21%), and its energies to free an H atom 0.48 eV too high (18%). Some of the measured barriers count from H₂ dissolved in the oxide, which could move that first error by 0.1 eV (6%) either way. Those are all in Si, SiGe, SiC or SiO₂, and no other material's, passivant's or step's energy was checked. r²SCAN's anharmonic X–H stretches were on average 2.6% from 12 measured ones, some of them on free surfaces. That failed our check, as it did no better between like cases than predicting no change. Against 10 measured levels of dangling bonds at Si and SiC under SiO₂, HSE06 was 0.58 eV off on average (28% of the gap). That failed our check, as it did no better between like cases than predicting no change. On Si its +1/0 levels were on average 0.31 eV too low (28%), and its 0/−1 levels 0.13 eV too high (12%). On SiC those of a C adatom over a second-layer C, which may not be the measured centre, were 2.01 eV too high (62%). Against 46 measured levels of main-group defects in bulk crystals, placed in the middle of such stacks' channels, HSE06 gave a value for 43, and was 0.13 eV off on average (7% of the gap). That missed our marks, but beat predicting no change between like cases. Against 24 measured levels of transition metals placed likewise, HSE06 was 0.18 eV off on average (13% of the gap). That passed our check. Against 9 measured levels in insulators, which are less surely assigned, HSE06 gave a value for 7, and was 0.54 eV off on average (8% of the insulator's calculated gap), mostly too low. That missed our marks, but beat predicting no change between like cases. Against 36 measured valence offsets at insulators, HSE06 was 0.73 eV off on average (36% of their size), mostly too low. That missed our marks, but beat predicting no change between like cases. HSE06's isotropic hyperfine couplings were a median of 22% from 9 measured ones. That missed our marks, but beat predicting no change between like cases."}], "members": [{"member": "0%: a vacancy of O, with orthorhombic HfO₂", "note": "In HSE06 these two charges are never the lowest together. Bare: In HSE06 these atoms have left their sites in the clean stack, by up to 1.6 Å: in charge +1, Si169. The energies and levels of such a charge include that rearrangement. With the passivant: In HSE06 the search found a lower electronic state for charge +4, whose energy is given without a relaxation of its own. With the passivant: In r²SCAN the search found a lower electronic state for charge +4, whose energy is given without a relaxation of its own. With the passivant: In HSE06's charge +1, 0 and −1 a neighbouring N has moved into the vacant site and left its own, which makes another defect. So a level between such a charge and another joins two different defects. With the passivant: In HSE06 these atoms have left their sites in the clean stack, by up to 2.5 Å: in charge +4, +3, +2, +1, 0 and −1, N263. The energies and levels of such a charge include that rearrangement. ", "HSE06": 4.65, "HISS": 5.51, "TASK": 3.84, "r²SCAN": 3.9}, {"member": "50%: a vacancy of O, with orthorhombic Hf₀.₅Zr₀.₅O₂", "note": "In HSE06 these two charges are never the lowest together. With the passivant: In HSE06's charge +6 and +5 every held start rebonded, so that the defect left the site at which it was made, or spread into the glass. A level to a charge that stayed includes that rearrangement, which needn't be undone when the carrier returns. With the passivant: In r²SCAN charge +4 lies 0.50 eV lower, by its relaxation alone, once the defect has moved to a site nearby, which isn't counted here. With the passivant: In HSE06's charge +1 and 0 a neighbouring N has moved into the vacant site and left its own, which makes another defect. So a level between such a charge and another joins two different defects. With the passivant: In HSE06 these atoms have left their sites in the clean stack, by up to 2.5 Å: in charge +4, +3, +2, +1 and 0, N263. The energies and levels of such a charge include that rearrangement. With the passivant: In charge +4 the atoms ended in different forms in HSE06 and r²SCAN, so part of their difference is one of structure. ", "HSE06": 3.7, "HISS": 4.46, "TASK": 3.38, "r²SCAN": 2.94}], "agreement": {"margin": 0.05, "HISS against HSE06": {"on_each_member's_sign": {"agree": 2, "disagree": 0}, "on_each_pair's_order": {"agree": 1, "disagree": 0}, "mean_difference": 0.81, "mean_absolute_difference_as_percent_of_the_mean_size": 19.4, "mean_absolute_difference_in_changes_between_members_as_percent_of_their_mean_size": 10.5}, "TASK against HSE06": {"on_each_member's_sign": {"agree": 2, "disagree": 0}, "on_each_pair's_order": {"agree": 1, "disagree": 0}, "mean_difference": -0.565, "mean_absolute_difference_as_percent_of_the_mean_size": 13.5, "mean_absolute_difference_in_changes_between_members_as_percent_of_their_mean_size": 51.6}, "r²SCAN against HSE06": {"on_each_member's_sign": {"agree": 2, "disagree": 0}, "on_each_pair's_order": {"agree": 1, "disagree": 0}, "mean_difference": -0.755, "mean_absolute_difference_as_percent_of_the_mean_size": 18.1, "mean_absolute_difference_in_changes_between_members_as_percent_of_their_mean_size": 1.1}}}]}